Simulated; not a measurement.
{"formula": "NbO2", "space_group": "I4_1/a", "property": "Bader charges", "method": {"name": "r²SCAN, with Bader's analysis of the density", "program": "our DFT code", "known_error": "In our tests on over 100 crystals, our DFT code's and VASP's mean charges of an element differed by 0.01 e in the median, and by about 0.3 e at most, in perchlorates, where our DFT code's match a calculation with all the electrons."}, "notes": ["Sites are numbered by element in the order of the structure's list, and are given only where an element's atoms differ by 0.05 e or more.", "A Bader charge is not an oxidation state: in a salt it's usually smaller, and in an alloy it also counts how the atoms share the space.", "Our own script averages the atoms' charges, and gives any maximum of the density on a bond between two like atoms of a non-metal or metalloid to those atoms."], "structure": {"origin_choice": 2, "cell": {"a": 13.728, "c": 5.99}, "sites": [["Nb", "16f", 0.1139, 0.1244, 0.4736], ["Nb", "16f", 0.1251, 0.3845, 0.2206], ["O", "16f", 0.0127, 0.3742, 0.9897], ["O", "16f", 0.0259, 0.3757, 0.5032], ["O", "16f", 0.1251, 0.0129, 0.2572], ["O", "16f", 0.125, 0.0238, 0.7486]], "relaxed_in": "r²SCAN", "starting_structure": "a measured one from the Crystallography Open Database"}, "values": {"mean_charges_e": {"Nb": 2.46, "O": -1.23}, "charges_of_unlike_sites_e": {"Nb1": 2.5, "Nb2": 2.43}, "mean_basin_volumes_Å3": {"Nb": 10.2, "O": 12.5}}, "ground_state": {"method": "r²SCAN", "program": "our DFT code", "energy_above_hull_meV_per_atom": 0, "magnetic_order": "none"}, "notes_on_the_results": {"notes": ["The remaining notes are on the crystal's structure and ground state.", "At its size, the gap in r²SCAN is typically 20 to 40% too narrow, by our tests, and can be under half the real one."]}, "run_times": {"this_property": ["Our DFT code, r²SCAN single point with Bader charges (48 atoms, 81 k-points): 18 s on 16 vCPUs (AMD EPYC)."]}}